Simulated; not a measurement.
{"formula": "Au2Pb", "space_group": "Fd-3m", "property": "plasma frequency and Fermi velocity", "method": {"name": "r²SCAN", "program": "The DFT code and BoltzTraP2 26.3.1", "known_error": "In our tests on 28 metals, its plasma frequencies missed the measured ones by 13% in the median and were mostly too high, most of all in the magnets Fe and FeSn, at 1.7 and 2.6 times the measured."}, "notes": ["BoltzTraP2 interpolated the bands from 2456 irreducible k-points. The sums over the Fermi surface are at 300 K, without spin–orbit coupling. The plasma frequency is Drude's, unscreened. All electrons are taken to have one mean free path λ, which isn't calculated. Correlations that make electrons heavier are left out.", "The remaining notes are on the crystal's structure and ground state.", "A real form can lie above another if it is made at high pressure or temperature. DFT can also misrank two forms, as r²SCAN puts rutile above anatase, and hcp Co above bcc."], "caution": "The crystal's structure or ground state is in some doubt; see the notes after the results.", "values": {"plasma_frequency_eV": 2.55, "rms_fermi_velocity_1e5_m_per_s": 5.49, "resistivity_times_mean_free_path_1e-16_ohm_m2": 44.0}, "measured": ["The measured plasma energy is 3.9 eV, a mean that includes the distorted phases below 97 K, from 9 to 300 K, by optical reflectivity, on a single crystal (Kemmler et al., arXiv:1810.10487, 2018).", "Measured: plasma energy 3.9 eV (single crystal, reflectivity)."], "structure": {"origin_choice": 2, "cell": {"a": 8.043}, "sites": [["Au", "16c", 0, 0, 0], ["Pb", "8b", 0.375, 0.375, 0.375]], "relaxed_in": "r²SCAN", "starting_structure": "a measured one from the Crystallography Open Database"}, "ground_state": {"method": "r²SCAN", "program": "dft", "energy_above_hull_meV_per_atom": 14, "magnetic_order": "none"}, "notes_on_the_results": {"notes": ["On their own k-mesh, these sums have 0.18 states per eV and atom at the Fermi level.", "The remaining notes are on the crystal's structure and ground state.", "Another structure of this formula, one from the Materials Project in space group Pbcn, lies 6 meV per atom below the crystal."]}, "run_times": {"this_property": ["r²SCAN single point with band energies, 3 runs (6 atoms, 7×7×7 k-mesh): from 8 s (bands at 29 k-points) to 19 s (bands at 145 k-points) on 4 vCPUs (AMD EPYC), summing to 40 s.", "r²SCAN single point with band energies, 9 runs (6 atoms, 7×7×7 k-mesh): from 5 s (bands at 364 k-points) to 17 s (bands at 320 k-points) on 16 vCPUs (AMD EPYC), summing to 1.7 min.", "BoltzTraP2, band interpolation and Boltzmann transport, 6 runs (6 atoms): from 6 s (3 bands, 72 irreducible k-points) to 90 s (4 bands, 2,456 irreducible k-points) on 4 vCPUs (Intel Xeon), summing to 2.2 min.", "Together these used 39 vCPU-minutes."]}}